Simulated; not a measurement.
{"step": "MoO2Br2* → MoOBr2* + O*", "face": "Mo₃Si(110)", "about": "Part of a network of reactions for the thermal atomic layer deposition of Mo3Si on itself. The slab was cut from the crystal at rev-vdW-DF2's lattice (a = 4.891 Å), and is 6.7 Å thick, with its lowest 44% of atoms held and Si outermost. In rev-vdW-DF2 it had the lowest surface energy of 15 endings of 5 low-index faces that aren't polar, each in its smallest cell, at chemical potentials midway between those of the film's equilibria with its two neighbouring solids. In rev-vdW-DF2's tests of this slab with Cl, CO and an adatom, a finer k-mesh than the energies' moved an energy of adsorption by up to 0.008 eV (0.5%), a wider cell (where the site was the same) by 0.005 eV (0.3%), and more held layers by 0.05 eV (3.1%), where the percentages are of those energies' mean size.", "method": "Plane-wave PAW DFT in our DFT code. rev-vdW-DF2 made the structures and vibrations, from starts that learned potentials proposed, and r²SCAN+rVV10, optB88-vdW and RPBE are single points on those structures. optB88-vdW is close kin to rev-vdW-DF2, so their agreement shows little, and RPBE has no dispersion, so it binds large fragments too weakly. A star marks what is adsorbed. Each fragment is alone in its cell on a clean face, where a film that grows is crowded and rough. Energies are electronic, with no zero-point energy unless they say so. The slab is Mo48Si24, with its lowest 32 atoms held, in a cell of 1.35 nm² by 22.5 Å, with a dipole correction. Its k-mesh is 2×2 shifted for structures and 3×3 shifted for energies, which are extrapolated from a Gaussian smearing of 0.2 eV. Each energy had a search for lower electronic states. rev-vdW-DF2's also tested for a magnet, and the other methods have spin only where it found one. Wavenumbers are with the slab held still, so by the reduced mass the stretch of a bond to one of its atoms is too low, by up to about half where that atom is much the lighter. Reactants and products are each at their lowest found, and apart, from runs that aren't among those timed here. For a metal complex that any cycle doses, a whole silane, H2, O2, O3 and N2O, that is only among the forms in which it lands from the gas. Free molecules and solids were relaxed in rev-vdW-DF2 too, in cells and meshes of their own, and each method has one cutoff for them and the slab. Atoms count as bonded within 1.22 times the sum of their covalent radii plus 0.1 Å, and hollows of different stacking aren't told apart.", "search": "The learned potential PET-MAD began 18 scans and 40 guesses with the bonds half made, and refined the lowest, which it also tried at 24 other places. Another learned potential climbed from 32 copies of the lowest tops. DFT tried 1 of the lowest paths, and a lower one may exist. Moves between sites and conformers are taken to be faster than the step. One calculator jumped between all these structures, which is the likely cause of any warning on its trajectory's energy.", "known_errors": ["Against 15 barriers of small molecules on Ru, Rh, Ir and NiAl, derived from measurements (three are those of functionals that match molecular beams, one of them RPBE), the mean absolute error was 0.41 eV (46% of the mean size) in rev-vdW-DF2, 0.50 (55%) in r²SCAN+rVV10, 0.35 (39%) in optB88-vdW and 0.16 (18%) in RPBE. On average rev-vdW-DF2 put the 7 from the gas 0.56 eV (77%) too low, the 5 splittings on the surface 0.29 eV (31%) too low and the 3 recombinations 0.28 eV (22%) too high. In rev-vdW-DF2, 29 differences between them of over 0.2 eV (0.87 on average) were 58% off, and 86% had the right sign. So rev-vdW-DF2 missed our pass mark (0.2 eV and 25%, with differences under 50% off and 85% right in sign). RPBE met it. Trends between faces are barely tested. No measured case had a halogen, a precursor or a large ligand, or was on Mo or a silicide.", "In all 26 whole reactions that were checked against tabulated enthalpies (of metal halides, carbonyls and RuO₄), all four methods put the way from the gaseous precursor to the film too far uphill, by a mean 1.6 to 1.9 eV a molecule (47% to 57% of the mean size). Their spread doesn't show this error, and how it's shared among the steps is unknown.", "A random 162 steps were searched again on PET-MAD alone, about three times as hard and from another seed. In rev-vdW-DF2 its top was over 0.1 eV lower (about 14% of a typical barrier) in 24, and that much higher in 11. Only 10 of the lower ones were converged saddles that lead to the products, and those were at most 0.5 eV lower.", "As a test of the program alone, VASP made r²SCAN+rVV10 single points on the same structures for 1099 steps of smaller fragments without spin. Its barriers differed from our DFT code's by a mean 0.004 eV (0.6% of their mean size), and by at most 0.03."], "outcome": "The top is a saddle that was converged on DFT's forces, with a negative curvature along its mode. DFT relaxations from its two sides gave the structures before and after it. Those could stop at 0.05 eV/Å, so either may be a shelf and no true minimum.", "top_above_the_reactants_eV": {"rev-vdW-DF2": 0.77, "r²SCAN+rVV10": 0.82, "optB88-vdW": 0.76, "RPBE": 0.71, "range": "0.11 eV, 14% of their mean size (0.06 eV without RPBE)"}, "top_above_the_free_molecule_eV": {"rev-vdW-DF2": -2.61, "r²SCAN+rVV10": -2.8, "optB88-vdW": -2.59, "RPBE": -0.62, "range": "2.18 eV, 101% of their mean size (0.21 eV without RPBE)", "signs": "agree"}, "reaction_energy_eV": {"rev-vdW-DF2": 0.08, "r²SCAN+rVV10": 0.15, "optB88-vdW": 0.08, "RPBE": 0.0, "range": "0.15 eV, of values near zero (0.07 eV without RPBE)", "signs": "too near zero to tell"}, "rates": {"about": "By transition-state theory, at kT/h over the highest in free energy of the top and the two sides, with no tunnelling, diffusion or count of equivalent paths. Where two fragments meet, a constant is per site, and is to be multiplied by both coverages. The adsorbate's atoms vibrate harmonically on a rigid slab, with imaginary modes and those under 50 cm⁻¹ raised to that, which understates the entropy of what is loosely bound.", "°C": [200, 300, 400], "forward": {"rev-vdW-DF2_zero_point_change_to_the_top_eV": -0.03, "rev-vdW-DF2_prefactor_over_the_top_at_300_°C_per_s": "1.5e+13", "log10_rate_constant_per_s": {"rev-vdW-DF2": [5.3, 6.7, 7.7], "r²SCAN+rVV10": [4.7, 6.2, 7.3], "optB88-vdW": [5.4, 6.8, 7.8], "RPBE": [5.9, 7.2, 8.1], "range": [1.2, 1.0, 0.8], "range_without_RPBE": [0.7, 0.6, 0.5]}}, "backward": {"rev-vdW-DF2_zero_point_change_to_the_top_eV": -0.01, "rev-vdW-DF2_prefactor_over_the_top_at_300_°C_per_s": "5.5e+12", "log10_rate_constant_per_s": {"rev-vdW-DF2": [5.5, 6.8, 7.7], "r²SCAN+rVV10": [5.7, 7.0, 7.8], "optB88-vdW": [5.7, 6.9, 7.8], "RPBE": [5.2, 6.6, 7.5], "range": [0.5, 0.4, 0.3], "range_without_RPBE": [0.2, 0.2, 0.1]}}, "from_the_gas": {"about": "Of an ideal gas that is trapped at every collision, and then either leaves or takes this step, on 15 sites a nm².", "collisions_per_site_and_s_at_10_Pa": [4800.0, 4300.0, 4000.0], "log10_chance_per_collision": {"rev-vdW-DF2": [0.0, 0.0, 0.0], "r²SCAN+rVV10": [0.0, 0.0, 0.0], "optB88-vdW": [0.0, 0.0, 0.0], "RPBE": [-0.1, -0.5, -1.1], "range": [0.1, 0.5, 1.1], "range_without_RPBE": [0.0, 0.0, 0.0]}}}, "in_rev-vdW-DF2": {"apart": {"MoO2Br2*": "Mo to 3 Mo and 3 Si; Br to 1 Mo (×2); O to 1 Mo and 1 Si (×2)", "MoOBr2*": "Mo to 3 Mo and 2 Si; Br to 1 Mo and 1 Si; Br to 1 Mo; O to 1 Mo and 1 Si", "O*": "O to 2 Mo and 1 Si"}, "along_the_path": {"before": {"eV_against_the_top_on_the_structures_mesh": -0.77, "parting_Mo1–O4_Å": 2.06, "bonded": "Mo to 3 Mo and 3 Si; Br to 1 Mo (×2); O to 1 Mo and 1 Si (×2)"}, "top": {"eV_against_the_top_on_the_structures_mesh": 0.0, "parting_Mo1–O4_Å": 2.7, "bonded": "Mo to 3 Mo and 3 Si; Br to 1 Mo and 1 Si; Br to 1 Mo; O to 1 Mo and 1 Si (×2)"}, "after": {"eV_against_the_top_on_the_structures_mesh": -0.22, "parting_Mo1–O4_Å": 3.13, "bonded": "Mo to 3 Mo and 2 Si; Br to 1 Mo and 1 Si; Br to 1 Mo; O to 2 Mo and 1 Si; O to 1 Mo and 1 Si"}}, "at_the_top": {"bonds_to_the_slab_Å": {"Mo1–Si(s)": [2.38, 2.99, 3.2], "Mo1–Mo(s)": [2.73, 2.75, 2.87], "Br2–Si(s)": [2.88], "Br2–Mo(s)": [2.92], "Br3–Mo(s)": [2.92], "O4–Si(s)": [1.69], "O4–Mo(s)": [2.14], "O5–Si(s)": [1.72], "O5–Mo(s)": [2.21]}, "own_bonds_Å": {"Mo1–Br2": 2.75, "Mo1–Br3": 2.64, "Mo1–O5": 2.04}, "bader_charge_e": -2.85, "bader_charges_e": {"Mo1": 0.79, "Br2": -0.47, "Br3": -0.49, "O4": -1.35, "O5": -1.33}, "work_function_eV": {"clean": 4.7, "with_it": 5.11}, "d_band_centre_of_the_bonded_atoms_when_clean_eV": -0.33, "largest_move_of_a_slab_atom_Å": 0.21, "wavenumbers_cm-1": "214i 57 57 69 81 100 122 162 199 214 311 357 456 561 614", "structure_Å": "Mo1 0.00 0.00 0.97; Br2 2.51 0.04 2.07; Br3 -0.71 2.27 2.11; O4 -2.47 -1.10 1.03; O5 0.20 -2.02 1.17; Mo(s) -0.80 0.81 -1.53; Mo(s) 1.24 -0.60 -1.55; Mo(s) -1.23 -1.94 -0.51; Si(s) 1.39 1.66 -0.03; Si(s) -2.84 0.21 0.03; Si(s) 1.26 -2.80 0.06; Mo(s) 3.70 0.65 -0.51; Mo(s) -0.38 3.52 -0.51"}}, "doubts": ["Some of these results are doubtful; see the notes after them."], "notes_on_the_results": {"doubts": ["On PET-MAD the molecule broke as it landed in 17 of 112 tries, so it probably also has a faster way to split than this one."]}, "run_times": ["a search for a fragment's poses with the learned potential PET-MAD (77 atoms): 1,383 s on 16 vCPUs (AMD EPYC).", "a search for a step's saddles with the learned potential PET-MAD (77 atoms): 797 s on 16 vCPUs (AMD EPYC).", "rev-vdW-DF2 search for a saddle and its ends in our DFT code, with the learned potential PET-MAD choosing the steps (77 atoms): 407 s on 16 vCPUs (AMD EPYC).", "rev-vdW-DF2 relaxation of a slab in our DFT code (72 atoms): 31 s on 16 vCPUs (AMD EPYC).", "rev-vdW-DF2 single point on a slab in our DFT code, with a search for lower electronic states, 3 runs (72 to 77 atoms): 19 to 404 s each on 16 vCPUs (AMD EPYC).", "r²SCAN+rVV10 single point on a slab in our DFT code, with a search for lower electronic states, 2 runs (72 to 77 atoms): 95 to 168 s each on 16 vCPUs (AMD EPYC).", "optB88-vdW single point on a slab in our DFT code, with a search for lower electronic states, 2 runs (72 to 77 atoms): 30 to 62 s each on 16 vCPUs (AMD EPYC).", "RPBE single point on a slab in our DFT code, with a search for lower electronic states, 2 runs (72 to 77 atoms): 39 to 58 s each on 16 vCPUs (AMD EPYC).", "searches for saddles and their ends with a learned potential, and not DFT (77 atoms): 25 s on one shared H100.", "rev-vdW-DF2 force constants of an adsorbate by finite differences in our DFT code (77 atoms): 475 s on 16 vCPUs (AMD EPYC)."]}